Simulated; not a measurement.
{"material": "amorphous Ta₆₇Nb₂₄La₉ oxide", "family": "optical oxide films and glasses", "design": {"base": "Ta", "second": "Nb", "second_percent": 24, "third": "La", "third_percent": 9, "fourth": null, "fourth_percent": 0}, "nominal_atomic_percent": {"La": 2.64, "Nb": 7.04, "O": 70.67, "Ta": 19.65}, "method": "One cell of this glass, which learned potentials quenched from the melt and DFT then relaxed. One cell's values scatter about the glass's. Springs kept the hot anions from pairing. So fast a quench leaves more disorder than a real glass has, and the composition may really crystallise or unmix. VASP then calculated the cells in r²SCAN+rVV10 at one k-point, without spin. A cell counts as relaxed if no force is over 0.15 eV/Å. A learned potential proposes how the ions follow a strain or a field, and directions in which it slides are pinned. That can leave one cell's modulus a fifth too high. The moduli are Voigt's averages, an upper bound. Neighbours are counted within 1.32 times the cation's usual distance to its three nearest anions, and their means are over the cations. The mean bond length averages each kind of bond's median. The formation energy is from the elements' crystals and molecules, whose runs had their own cutoff and k-meshes, with no correction. The electrons' responses are plain r²SCAN's. The spectrum is of independent electrons on a finer mesh, with the empty bands raised by HSE06's shift. Tauc's line is fitted where α is 30,000 to 200,000 per cm, and no gap is given where it ends well below the cells' lowest transitions. The index is at 633 nm, from ε∞ in a finite field, with that spectrum's dispersion.", "check_against_measurements": {"summary": "Against measurements on dense films and bulk glasses of oxides and oxynitrides, this method's mean error, and its root-mean-square error in a change, were: density 1% low and 5% (45 cases); Young's modulus 18% low and 21% (29 cases); index 1% high and 3% (34 cases); dielectric constant κ 3% low and 37% (76 cases); Tauc gap 13% low and 23% (31 cases, and 1 with no value). Over amorphous materials of all sorts, they were 1% high and 2% for 50 bond lengths, and 1% high and 13% for 53 coordination numbers. No formation energy or thermal conductivity was compared.", "properties": {"density": {"bar": "met", "least_change_taken_as_resolved": "12%"}, "Young's modulus": {"bar": "missed, with an error in a change of 21% (23% among films), against a bar of 11% and 64% for predicting no change", "least_change_taken_as_resolved": "26%"}, "refractive index": {"bar": "missed, with an error in a change of 4.1% among films, against a bar of 3.5% and 19% for predicting no change", "least_change_taken_as_resolved": "7%"}, "dielectric constant κ": {"bar": "missed, with an error in a change of 37% (45% among films), against a bar of 15% and 90% for predicting no change", "least_change_taken_as_resolved": "57%"}, "Tauc gap": {"bar": "missed, with an error in a change of 23%, against a bar of 9% and 39% for predicting no change", "least_change_taken_as_resolved": "26%"}, "mean bond length": {"bar": "missed, with an error in a change of 2.7% among films, against a bar of 2% and 22% for predicting no change", "least_change_taken_as_resolved": "4%"}, "mean coordination number": {"bar": "missed, with an error in a change of 13% (15% among films), against a bar of 10% and 69% for predicting no change", "least_change_taken_as_resolved": "17%"}}}, "atoms_in_the_cell": {"La": 2, "Nb": 7, "O": 68, "Ta": 19}, "density_g_per_cm3": 6.469, "youngs_modulus_gpa": 92.176, "mean_coordination": 5.714, "mean_bond_length_angstrom": 2.005, "formation_energy_ev_per_atom": -3.032, "bulk_modulus_gpa": 71.349, "shear_modulus_gpa": 35.875, "failures": [], "structure_from_the_learned_potential": {"cubic_cell_side_angstrom": 11.201, "positions_angstrom": {"La": [[4.828, 0.863, 11.169], [2.164, 8.938, 6.464]], "Nb": [[1.665, 6.56, 0.316], [6.404, 10.502, 8.134], [4.119, 8.908, 1.413], [5.831, 3.699, 9.098], [10.252, 10.953, 0.513], [9.544, 9.429, 6.933], [1.38, 5.715, 5.033]], "O": [[4.728, 11.03, 3.817], [6.949, 5.06, 9.825], [8.645, 10.157, 0.319], [11.048, 2.031, 4.759], [1.362, 3.174, 11.01], [0.914, 10.683, 4.007], [1.705, 5.638, 9.694], [1.338, 1.524, 6.915], [8.783, 5.491, 3.2], [5.917, 2.196, 4.76], [5.511, 10.119, 1.302], [9.868, 9.737, 3.723], [7.777, 7.705, 10.142], [0.154, 9.681, 1.454], [0.437, 5.189, 3.507], [9.358, 2.419, 6.961], [0.993, 7.721, 4.665], [6.381, 10.232, 10.094], [8.695, 8.35, 5.69], [3.256, 10.354, 10.965], [6.253, 4.948, 2.185], [11.067, 8.554, 7.642], [2.98, 6.158, 3.887], [5.947, 9.084, 7.296], [2.151, 10.536, 8.387], [9.993, 6.344, 8.848], [2.585, 9.351, 2.743], [10.158, 1.553, 11.029], [10.037, 3.754, 1.851], [3.031, 0.786, 1.899], [4.021, 4.28, 8.914], [4.072, 7.753, 5.863], [4.785, 7.892, 2.88], [10.179, 0.699, 2.281], [6.627, 3.503, 7.377], [3.22, 5.603, 0.944], [2.768, 8.118, 0.189], [0.547, 7.836, 10.389], [1.34, 6.436, 6.902], [8.427, 10.04, 8.226], [0.242, 5.265, 0.576], [2.248, 8.103, 8.673], [0.865, 7.202, 1.935], [0.261, 10.522, 10.27], [4.783, 3.346, 0.076], [5.258, 4.963, 4.796], [10.176, 10.897, 6.032], [2.883, 1.86, 9.213], [4.087, 2.347, 6.699], [6.844, 6.985, 4.337], [0.037, 4.503, 5.858], [2.668, 4.341, 5.56], [6.992, 0.692, 6.826], [10.007, 7.569, 3.062], [3.147, 10.915, 5.888], [0.798, 3.602, 8.231], [7.271, 10.058, 3.858], [9.479, 4.139, 10.193], [8.328, 1.2, 4.478], [3.995, 3.445, 2.919], [6.271, 2.065, 9.652], [4.7, 0.181, 8.345], [6.408, 1.307, 2.01], [5.362, 7.84, 0.303], [7.64, 8.297, 1.917], [9.122, 6.224, 0.675], [7.873, 3.915, 5.067], [2.802, 1.839, 4.4]], "Ta": [[3.104, 0.806, 7.425], [6.952, 8.887, 0.162], [6.423, 0.635, 3.653], [8.249, 8.491, 3.691], [0.634, 6.903, 8.593], [10.41, 5.8, 2.193], [4.612, 6.836, 4.438], [10.639, 3.329, 0.175], [11.192, 2.791, 6.553], [0.449, 8.874, 3.126], [7.594, 2.345, 6.201], [1.865, 9.536, 9.998], [7.143, 5.135, 3.887], [8.633, 5.958, 10.142], [2.228, 3.579, 9.388], [10.146, 0.527, 4.137], [2.841, 0.104, 3.53], [3.996, 3.142, 4.988], [4.56, 4.416, 1.519]]}}, "structure_relaxed_by_dft": {"cubic_cell_side_angstrom": 11.187, "positions_angstrom": {"La": [[4.843, 0.853, 11.144], [2.198, 8.899, 6.475]], "Nb": [[1.653, 6.543, 0.32], [6.427, 10.496, 8.128], [4.113, 8.915, 1.428], [5.809, 3.681, 9.062], [10.222, 10.934, 0.495], [9.55, 9.433, 6.946], [1.374, 5.72, 5.044]], "O": [[4.717, 11.001, 3.82], [6.955, 4.991, 9.837], [8.607, 10.128, 0.34], [11.032, 2.06, 4.749], [1.387, 3.124, 11.013], [0.878, 10.708, 3.967], [1.686, 5.615, 9.696], [1.314, 1.52, 6.916], [8.743, 5.535, 3.177], [5.903, 2.198, 4.746], [5.545, 10.105, 1.323], [9.834, 9.742, 3.684], [7.724, 7.673, 10.148], [0.146, 9.659, 1.428], [0.421, 5.176, 3.532], [9.322, 2.427, 6.972], [0.96, 7.731, 4.681], [6.367, 10.21, 10.085], [8.711, 8.353, 5.69], [3.273, 10.329, 10.953], [6.256, 4.975, 2.143], [11.071, 8.537, 7.648], [2.972, 6.209, 3.938], [6.086, 9.042, 7.292], [2.145, 10.504, 8.371], [9.959, 6.342, 8.803], [2.551, 9.332, 2.775], [10.13, 1.538, 10.98], [9.966, 3.755, 1.853], [3.053, 0.754, 1.885], [4.01, 4.285, 8.871], [4.143, 7.752, 5.936], [4.771, 7.947, 2.929], [10.189, 0.71, 2.246], [6.603, 3.52, 7.338], [3.233, 5.635, 0.967], [2.722, 8.129, 0.238], [0.525, 7.811, 10.377], [1.39, 6.423, 6.903], [8.475, 10.101, 8.246], [0.305, 5.197, 0.64], [2.255, 8.066, 8.696], [0.841, 7.186, 1.94], [0.258, 10.506, 10.239], [4.772, 3.342, 0.027], [5.239, 4.96, 4.778], [10.173, 10.875, 5.994], [2.905, 1.847, 9.176], [4.077, 2.324, 6.663], [6.822, 6.981, 4.363], [0.014, 4.523, 5.896], [2.647, 4.321, 5.522], [6.971, 0.691, 6.788], [9.993, 7.567, 3.078], [3.072, 10.905, 5.834], [0.787, 3.581, 8.243], [7.261, 10.039, 3.85], [9.508, 4.15, 10.198], [8.316, 1.203, 4.461], [4.026, 3.445, 2.894], [6.229, 2.014, 9.552], [4.676, 0.104, 8.267], [6.4, 1.315, 2.003], [5.309, 7.832, 0.339], [7.619, 8.25, 1.925], [9.185, 6.257, 0.643], [7.885, 3.905, 5.023], [2.773, 1.858, 4.359]], "Ta": [[3.083, 0.805, 7.407], [6.939, 8.881, 0.198], [6.419, 0.625, 3.645], [8.248, 8.464, 3.711], [0.621, 6.885, 8.58], [10.389, 5.792, 2.201], [4.633, 6.861, 4.472], [10.637, 3.307, 0.199], [11.152, 2.795, 6.554], [0.436, 8.871, 3.118], [7.573, 2.35, 6.171], [1.86, 9.513, 9.996], [7.116, 5.129, 3.874], [8.617, 5.949, 10.116], [2.231, 3.568, 9.389], [10.147, 0.543, 4.115], [2.824, 0.108, 3.54], [3.995, 3.139, 4.951], [4.573, 4.42, 1.484]]}}, "run_times": ["melt and quench on the learned potential PET-MAD-S 1.6 (with VASP's single points, to correct its pressure), 6 runs (96 to 102 atoms): 7,634 to 10,477 s each on 4 vCPUs (AMD EPYC).", "r²SCAN+rVV10 relaxation in VASP, 6 runs (96 to 102 atoms): 1,153 to 2,559 s each on 16 vCPUs (AMD EPYC, Intel Xeon).", "r²SCAN response to a field in VASP, 4 runs (96 to 102 atoms): 2,369 to 3,581 s each on 16 vCPUs (AMD EPYC, Intel Xeon).", "r²SCAN+rVV10 force constants in VASP, 4 runs (96 to 102 atoms): 687 to 1,229 s each on 16 vCPUs (AMD EPYC, Intel Xeon).", "r²SCAN+rVV10 elastic constants in VASP, 6 runs (96 to 102 atoms): 1,086 to 2,505 s each on 16 vCPUs (AMD EPYC, Intel Xeon).", "HSE06 levels in VASP, 4 runs (96 to 102 atoms): 272 to 457 s each on 16 vCPUs (AMD EPYC, Intel Xeon).", "r²SCAN optical spectrum in VASP, 4 runs (96 to 102 atoms): 619 to 1,453 s each on 16 vCPUs (AMD EPYC, Intel Xeon).", "r²SCAN response to a field in VASP (again, by damped steps, as the Born charges had missed their sum rule) (96 atoms): 3,916 s on 16 vCPUs (Intel Xeon)."]}